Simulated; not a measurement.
{"formula": "Li2(N2H4)(BH4)2", "space_group": "P2_12_12_1", "property": "lattice thermal conductivity", "of": {"temperature_K": 600}, "method": {"name": "the phonons' Boltzmann equation with three-phonon, four-phonon and isotope scattering, and wave-like tunnelling between branches, on forces from r²SCAN+rVV10", "program": "The DFT code, phono3py 4.13 and FourPhonon 1.3, with our own scripts for the force constants", "known_error": "In our tests near 300 K, some in PBEsol, crystals that were too anharmonic for this method or had imaginary modes came out at 0.3 to 4 times the measured value."}, "notes": ["An element's sites are numbered in the order in which the structure lists them.", "Wavevectors q are in the reciprocal axes of the conventional cell.", "The remaining notes are on the crystal's structure and ground state.", "The gap in r²SCAN+rVV10 is typically 20 to 30% too narrow, by our tests."], "caution": "Some of these results are doubtful; see the notes after them.", "values": {"conductivity_W_per_m_K": null}, "structure": {"cell": {"a": 6.72, "b": 7.398, "c": 11.429}, "sites": [["Li", "4a", 0.2505, 0.0928, 0.2324], ["Li", "4a", 0.2384, 0.5822, 0.2572], ["B", "4a", -0.005, 0.9394, 0.8905], ["B", "4a", 0.0038, 0.8449, 0.2798], ["N", "4a", 0.0854, 0.963, 0.584], ["N", "4a", 0.1154, 0.392, 0.9125], ["H", "4a", -0.0073, 0.0445, 0.8072], ["H", "4a", 0.0068, 0.9869, 0.3345], ["H", "4a", 0.0241, 0.0216, 0.9808], ["H", "4a", -0.0006, 0.7211, 0.3502], ["H", "4a", 0.0718, 0.0998, 0.592], ["H", "4a", 0.1009, 0.2561, 0.9244], ["H", "4a", 0.1657, 0.3624, 0.6013], ["H", "4a", 0.1405, 0.3388, 0.285], ["H", "4a", 0.1442, 0.9441, 0.5027], ["H", "4a", 0.1502, 0.8339, 0.2172], ["H", "4a", 0.1253, 0.8253, 0.878], ["H", "4a", 0.195, 0.4396, 0.9821]], "relaxed_in": "r²SCAN+rVV10", "starting_structure": "a measured one from the Crystallography Open Database"}, "ground_state": {"method": "r²SCAN+rVV10", "program": "dft", "energy_above_hull_meV_per_atom": 121, "magnetic_order": "none"}, "notes_on_the_results": {"notes": ["The conductivity isn't settled, since at 600 K the calculated widths of its phonons are on average 74.6% of their frequencies, counting none as over 100%, and we trust this perturbation theory only up to 8%. Without four-phonon scattering, whose calculated rates are unsure once they are so high, the mean width would be 10.0%. The fitted force constants give no imaginary phonon.", "Much of the heat would pass by tunnelling between modes, which this method overestimates in a crystal of weakly bound layers, chains or molecules. The solution itself came to 3.23 W/(m K), as a mean over directions. That and the figures below may be far off, and count as no values. In our tests, crystals that were too anharmonic mostly came out at 0.4 to 0.9 times their measured conductivities, but CuI at 4 times. The force constants were fitted to the forces in 70 randomly displaced supercells, with Born charges found by perturbation theory with r²SCAN.", "By direction, the solution came to 2.66 W/(m K) along a, 3.97 along b and 3.06 along c. The lowest isn't settled, since much of it is tunnelling between modes, which this method overestimates across weakly bound layers or chains.", "The heat capacity is 3.22 MJ/(m³ K). In displacements as large as classical thermal motion's, the cubic forces are 25% of the harmonic ones. The strongest bonds set that figure, which says little of a loosely held atom. Over all the modes, most of which carry little heat, the phonons' widths are on average 74.6% of their frequencies, and would be 10.0% without four-phonon scattering. Four-phonon collisions make 77% of the scattering of those that carry the heat.", "Half of the heat is carried by phonons below 59 cm⁻¹, and nine tenths below 92, in a spectrum that reaches 3472 and whose widest gap runs from 2467 to 3387. Half is carried by free paths of over 0.94 nm, in modes that hold 0.40% of the heat capacity. Half is carried by phonons that are faster than 2.8 km/s, and half by those that live longer than 0.33 ps. These medians follow whichever modes still carry the heat, so more scattering can raise them.", "By frequency, 20% of the heat is carried below 40 cm⁻¹, and from there, in steps of 20 cm⁻¹, the shares are 35, 31, 5, 3 and 2%, with 4% above 140. By branch, counted from the lowest at each wavevector, the first 6 carry 31, 29, 6, 20, 2 and 2%, and the other 210 together 9%.", "These are the 8 modes with the largest shares of the heat on this mesh of 45 wavevectors, each with its number of equivalent wavevectors, its frequency, speed and lifetime, and their joint share: branch 4 at q = (1/5, 0, 0), ×2, 68 cm⁻¹, 5.1 km/s, 0.59 ps, 13.1%; branch 2 at q = (0, 0, 1/3), ×2, 31 cm⁻¹, 3.0 km/s, 0.90 ps, 7.5%; branch 1 at q = (1/5, 0, 1/3), ×4, 43 cm⁻¹, 3.1 km/s, 0.43 ps, 6.8%; branch 1 at q = (0, 1/3, 1/3), ×4, 54 cm⁻¹, 2.9 km/s, 0.37 ps, 6.6%; branch 1 at q = (1/5, 1/3, 1/3), ×8, 60 cm⁻¹, 2.5 km/s, 0.25 ps, 5.5%; branch 2 at q = (1/5, 0, 1/3), ×4, 46 cm⁻¹, 2.8 km/s, 0.33 ps, 4.3%; branch 2 at q = (1/5, 0, 0), ×2, 38 cm⁻¹, 3.8 km/s, 0.35 ps, 4.3%; branch 4 at q = (0, 0, 1/3), ×2, 54 cm⁻¹, 2.6 km/s, 0.71 ps, 4.2%. The modes nearest Γ also stand for the longer waves that the mesh misses, so their shares, and those of the lowest frequencies, depend on the mesh. The four-phonon rates are sampled at random, so the lifetime and share of a mode that is scattered mostly that way can be far off.", "It would be 10% higher without four-phonon scattering, the same with one isotope of each element, and the same by relaxation times. Tunnelling between modes gives 98% of it, or 3.2 W/(m K), which is left out of the shares of the heat above. In grains of 100 nm, whose walls scatter every phonon, it is 3.23 W/(m K), or 100% as much. That includes 3.2 W/(m K) of tunnelling, which was calculated again with the walls' scattering added to the modes' widths. Of the heat in those grains, tunnelling aside, half is carried below 59 cm⁻¹ and nine tenths below 93, and the lowest three branches carry 66%. Tunnelling isn't calculated again for the mean values without four-phonon scattering and with one isotope of each element, but is held at 3.2 W/(m K).", "By the fitted force constants, the lowest optical mode at Γ is 53 cm⁻¹, moving the atoms mostly along b, with 35% of its kinetic energy on N (19% on N1 and 17% on N2), 28% on B (14% on B1 and 14% on B2), 22% on Li (11% on Li2 and 11% on Li1) and 15% on H; and the lowest mode of the waves that double the cell, at q = (0, 0, 1/2), is 34 cm⁻¹, moving the atoms mostly along b, with 37% of its kinetic energy on N (19% on N2 and 18% on N1), 28% on B (14% on B2 and 14% on B1), 19% on Li and 16% on H. Under 40 cm⁻¹ the fit can be off by tens of cm⁻¹, and can hide a weak instability. A mode can be low because its atoms are heavy, so these shares needn't show which atom is held most loosely.", "At 600 K its phonons are strongly damped. Heat then also shifts their frequencies, which is left out, and can change the value by a third or more. The widths and the four-phonon share may be too high, and the conductivity too low, since the crystal has stiff bonds, with phonons up to 3472 cm⁻¹, and where such bonds swing, as in a molecular ion, this method can overstate four-phonon scattering. Hydrogen's zero-point motion is large, and its effect on the force constants is left out. In our test, r²SCAN gave LiH 1.5 times its measured conductivity, and NaH 3 times a pressed pellet's.", "In its harmonic spectrum, by frozen waves, a mode at Γ or on the zone's boundary is too soft, beside the calculation's noise, to be sure of its frequency or that it's real.", "The remaining notes are on the crystal's structure and ground state.", "The crystal's relaxation moved far from the starting structure.", "Its volume ends 10% smaller than in the measured structure from which it began. The calculation leaves out thermal and zero-point expansion."]}, "run_times": {"this_property": ["Drawing of randomly displaced supercells: 19 s on 4 vCPUs (AMD EPYC).", "r²SCAN+rVV10 single point, 74 runs: from 7 s (216 atoms, 2 k-points) to 48 s (360 atoms, 4 k-points) on 16 vCPUs, summing to 23 min.", "r²SCAN DFPT permittivity and Born charges with their ground state (72 atoms, 18 k-points, further k-points of its own for the field's response): 25 s on 16 vCPUs (Intel Xeon).", "phono3py and FourPhonon, phonon Boltzmann transport with three-phonon scattering and randomly sampled four-phonon processes, after a fit of force constants to given forces (72 atoms, 45 three-phonon q-points): 35 min on 32 vCPUs (AMD EPYC).", "Together these used 25 vCPU-hours."]}}